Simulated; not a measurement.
{"formula": "Y3RhAu2Zn3", "space_group": "P-62m", "property": "Mössbauer parameters", "of": {"nucleus": "197Au"}, "method": {"name": "r²SCAN", "program": "dft", "known_error": "Those of linear gold(I) were 11 to 38% too small, and those of square-planar gold(III) up to 1.9 mm/s off, most of all where the measured one is near zero."}, "notes": ["Spin–orbit coupling is left out, which can move the gradients at and beside Au. In our tests it moved some heavy elements' by next to nothing, and Bi's in Bi₂Se₃ by over half.", "The line was fitted to shifts from −1.47 to +2.45 mm/s, so one outside that range may be further off."], "structure": {"cell": {"a": 7.22, "c": 4.009}, "sites": [["Y", "3f", 0.3968, 0, 0], ["Rh", "1a", 0, 0, 0], ["Au", "2d", "1/3", "2/3", 0.5], ["Zn", "3g", 0.7661, 0, 0.5]], "relaxed_in": "r²SCAN", "starting_structure": "a calculated one from the Open Quantum Materials Database"}, "values": {"sites": {"Au": {"isomer_shift_mm_per_s": null, "quadrupole_splitting_mm_per_s": 1.16, "Vzz_1e21_V_per_m2": 10.9, "asymmetry": 0, "Vzz_axis": "along c"}}}, "ground_state": {"method": "r²SCAN", "program": "dft", "energy_above_hull_meV_per_atom": 21, "magnetic_order": "none"}, "notes_on_the_results": {"notes": ["The parameters are for atoms at rest. Velocities are for the γ ray of 77.3 keV. The splitting has the sign of eQVzz, for the ground level's tabulated quadrupole moment Q of +547 mb (Stone, IAEA, INDC(NDS)-0833, 2021).", "At Au the isomer shift comes out as +6.88 mm/s.", "By Löwdin's projections in the DFT code, Au's d orbitals hold 9.60 electrons, and dxy + dx²−y² − (dxz + dyz)/2 − dz² is +0.03, with z along the axis of Vzz. These counts move charge from anions to cations, so they compare only between sites with like neighbours, and to about 0.03 electron. A positive imbalance makes Vzz more positive, but uneven p orbitals, which aren't counted, often outweigh it.", "The isomer shift is against a source in Pt, from the density at the nucleus by a straight line that is fitted to the measured shifts of 12 sites. It misses those by nearly a fifth of their range, so the shift isn't given as a value."]}, "run_times": {"this_property": ["r²SCAN single point with electric field gradients (9 atoms, 2,880 k-points): 2.5 min on 4 vCPUs (Intel Xeon).", "r²SCAN single point with electric field gradients on a coarser k-mesh as a check (9 atoms, 1,296 k-points): 54 s on 4 vCPUs (Intel Xeon).", "r²SCAN single point (9 atoms, 637 k-points): 31 s on 4 vCPUs (AMD EPYC).", "Together these used 16 vCPU-minutes."]}}